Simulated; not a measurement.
{"formula": "Sr12Au6In", "space_group": "Im-3", "property": "relaxed structure and formation energy", "method": {"name": "r²SCAN", "program": "dft", "known_error": "On alloys and other crystals with few anions or none in our tests, it missed measured formation enthalpies by 0.05 eV per atom and volumes by 1.5% on average. Its competing phases and elements may have used any of our builds. Put on one zero, their energies agreed within 0.13 meV per atom in nine of ten, but about one magnetic run in fifty ended in another state."}, "notes": ["A learned potential took the relaxation's first steps, and DFT finished it. No distortion of lower symmetry was looked for, except any that an order of spins or orbitals brings, so the crystal may be unstable against one.", "The values with spin–orbit coupling rest on a further run, with no atom moved. All the others leave it out.", "The hull is built from a list of measured and predicted phases of these elements, in the same method. Most of those were relaxed by a learned potential and then loosely by DFT, which in a few left the potential's cell as it was.", "In our tests the cohesive energies of 22 transition metals missed by 0.4 eV per atom on average, and a compound carries its elements' errors in proportion.", "The states at the Fermi level are averaged over about 0.1 eV.", "The formation energy is relative to fcc Sr (ferromagnetic in r²SCAN, unlike the real metal; the moments lower that metal by about 8 meV per Sr atom), fcc Au and tetragonal In.", "Our list of phases has no other structure of this formula, so none was compared."], "structure": {"cell": {"a": 11.135}, "sites": [["Sr", "24g", 0, 0.1778, 0.3025], ["Au", "12e", 0.1271, 0, 0.5], ["In", "2a", 0, 0, 0]], "relaxed_in": "r²SCAN", "before_relaxation": {"source": "a calculated one from the Alexandria database", "space_group": "Im-3", "cell": {"a": 11.166}, "sites": [["Sr", "24g", 0, 0.1782, 0.3007], ["Au", "12e", 0.1283, 0, 0.5], ["In", "2a", 0, 0, 0]]}}, "values": {"formation_energy_eV_per_atom": -0.569, "energy_above_hull_meV_per_atom": 58, "cohesive_energy_eV_per_atom": 2.91, "band_gap_eV": 0.0, "states_at_fermi_level_per_eV_per_atom": 0.81, "unenhanced_sommerfeld_coefficient_mJ_per_K2_per_mol_of_atoms": 1.91, "density_g_per_cm3": 5.65, "volume_Å3_per_atom": 36.33, "magnetic_order": "none", "formation_energy_with_spin_orbit_eV_per_atom": -0.569, "band_gap_with_spin_orbit_eV": 0.0, "states_at_fermi_level_with_spin_orbit_per_eV_per_atom": 0.74, "dimensions_of_bonding": 3, "is_polar": false, "nearest_neighbours_Å": {"Au–Au": 2.83, "Sr–Au": 3.09, "Sr–In": 3.91}, "neighbours": {"Sr": "3 Au (1 at 3.09 and 2 at 3.28 Å), 1 In at 3.91 Å and 1 Sr at 3.96 Å", "Au": "1 Au at 2.83 Å and 6 Sr (2 at 3.09 and 4 at 3.28 Å)", "In": "12 Sr at 3.91 Å [icosahedron]"}, "lowest_mixture_of_other_formulas": [{"formula": "Sr5Au2In", "space_group": "I4/mcm", "share_of_atoms": 0.421, "formation_energy_eV_per_atom": -0.613, "structure_is_from": "Alexandria"}, {"formula": "Sr2Au", "space_group": "Pbca", "share_of_atoms": 0.316, "formation_energy_eV_per_atom": -0.59, "structure_is_by_analogy": true}, {"formula": "Sr3Au2", "space_group": "R-3", "share_of_atoms": 0.263, "formation_energy_eV_per_atom": -0.693, "structure_is_from": "the Materials Project"}], "energy_above_that_mixture_meV_per_atom": 58}, "notes_on_the_results": {"notes": ["No lower state came from starting with parallel spins. The first, coarse run had moments, which died in the relaxation."]}, "run_times": {"relaxation_and_ground_state": ["The learned potential PET-MAD, first guess at the structure, which DFT may not use (19 atoms): 17 s on 4 vCPUs (AMD EPYC).", "r²SCAN single point, 2 runs (19 atoms): 16 s (4×4×4 k-mesh, light settings) and 96 s (3×3×3 k-mesh, spin-polarised) on 4 vCPUs (Intel Xeon).", "r²SCAN single point, 2 runs (19 atoms, 4×4×4 k-mesh, spin-polarised, light settings): 17 to 59 s each on 16 vCPUs (Intel Xeon).", "r²SCAN relaxation, 3 runs (19 atoms): from 16 s (5×5×5 k-mesh, 2 steps) to 2.0 min (4×4×4 k-mesh, spin-polarised, 4 steps) on 16 vCPUs, summing to 2.9 min.", "r²SCAN single point with band energies (19 atoms, 4×4×4 k-mesh, bands at 38 k-points): 11 s on 16 vCPUs (AMD EPYC).", "r²SCAN single point with density of states (19 atoms, 3×3×3 k-mesh, 6×6×6 k-mesh for the density of states): 12 s on 16 vCPUs (Intel Xeon).", "r²SCAN+SOC single point with density of states (19 atoms, 3×3×3 k-mesh, 6×6×6 k-mesh for the density of states): 34 s on 16 vCPUs (Intel Xeon).", "Together these used 91 vCPU-minutes."]}}